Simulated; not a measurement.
{"formula": "IrCuAg", "space_group": "P4/nmm", "property": "Bader charges", "method": {"name": "r²SCAN, with Bader's analysis of the density", "program": "our DFT code", "known_error": "In our tests on over 100 crystals, our DFT code's and VASP's mean charges of an element differed by 0.01 e in the median, and by about 0.3 e at most, in perchlorates, where our DFT code's match a calculation with all the electrons."}, "notes": ["A Bader charge is not an oxidation state: in a salt it's usually smaller, and in an alloy it also counts how the atoms share the space.", "Our own script averages the atoms' charges, and gives any maximum of the density on a bond between two like atoms of a non-metal or metalloid to those atoms.", "Electrons between the atoms, as in an electride, count as an atom's unless the density has a maximum there.", "The values leave out spin–orbit coupling."], "structure": {"origin_choice": 2, "cell": {"a": 2.748, "c": 11.389}, "sites": [["Ir", "2c", 0.25, 0.25, 0.0783], ["Cu", "2c", 0.25, 0.25, 0.7641], ["Ag", "2c", 0.25, 0.25, 0.4034]], "relaxed_in": "r²SCAN", "starting_structure": "a calculated one from the Alexandria database"}, "values": {"mean_charges_e": {"Ir": -0.16, "Cu": 0.2, "Ag": -0.05}, "mean_basin_volumes_Å3": {"Ir": 15.3, "Cu": 11.3, "Ag": 16.3}}, "ground_state": {"method": "r²SCAN", "program": "our DFT code", "energy_above_hull_meV_per_atom": 77, "magnetic_order": "none"}, "run_times": {"this_property": ["Our DFT code, r²SCAN single point with Bader charges (6 atoms, 972 k-points): 31 s on 4 vCPUs (Intel Xeon)."]}}